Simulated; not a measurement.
{"formula": "La2Ti3O9", "space_group": "C2/m", "property": "band gap under pressure", "method": {"name": "r²SCAN, from cells of slightly less and more volume with the shape and atoms relaxed, at 0 K", "program": "dft", "known_error": "In our tests of r²SCAN on nine mostly stiff crystals without moments, the gap's dE/d ln V was on average 1.0 eV from the measured one and its dE/dP 7 meV per GPa, though a soft crystal's error per GPa can be many times that."}, "notes": ["The remaining notes are on the crystal's structure and ground state.", "The gap in r²SCAN is typically 20 to 30% too narrow, by our tests."], "values": {"gap_slope_with_pressure_meV_per_GPa": 13.6, "gap_slope_with_log_volume_eV": -2.73, "least_direct_gap_slope_with_log_volume_eV": null, "hydrostatic_bulk_modulus_GPa": 201}, "structure": {"cell": {"a": 16.408, "b": 5.463, "c": 9.528, "beta": 125}, "sites": [["La", "2a", 0, 0, 0], ["La", "2d", 0, 0.5, 0.5], ["La", "4i", 0.1683, 0, 0.5017], ["Ti", "4i", 0.0907, 0, 0.76], ["Ti", "4i", 0.2477, 0, 0.2323], ["Ti", "4i", 0.4182, 0, 0.7553], ["O", "2b", 0, 0.5, 0], ["O", "2c", 0, 0, 0.5], ["O", "4i", 0.1543, 0, 0.9972], ["O", "4i", 0.3293, 0, 0.5001], ["O", "8j", 0.0083, 0.242, 0.2669], ["O", "8j", 0.1591, 0.2511, 0.7263], ["O", "8j", 0.1665, 0.2397, 0.2588]], "relaxed_in": "r²SCAN", "starting_structure": "a calculated one from the Materials Project"}, "ground_state": {"method": "r²SCAN", "program": "dft", "energy_above_hull_meV_per_atom": 31, "band_gap_eV": 2.48, "magnetic_order": "none"}, "notes_on_the_results": {"notes": ["With 2% less and more volume (steps of 0.02 in ln V), and the shape and atoms relaxed, the pressure changes by +4.21 and −3.85 GPa, which is a bulk modulus of 201 GPa. Each 1% of volume changes a by 0.33%, b by 0.34% and c by 0.33%, and the angles too.", "The r²SCAN gap changes by +55 meV when squeezed and by −54 meV when stretched, so dE/d ln V is −2.73 eV and dE/dP is 13.6 meV per GPa.", "The least direct gap is given no slope, since the cell folds the bands of a smaller one."]}, "run_times": {"this_property": ["r²SCAN relaxation in a fixed cell, 7 runs (28 atoms, 135 k-points): from 33 s (4 steps) to 59 s (6 steps) on 16 vCPUs (AMD EPYC), summing to 5.1 min.", "r²SCAN single point with band energies, 3 runs (28 atoms, 36 k-points, bands at 41 k-points): 10 to 14 s each on 16 vCPUs (AMD EPYC), summing to 36 s.", "Together these used 91 vCPU-minutes."]}}